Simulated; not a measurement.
{"formula": "Y5Sb4P", "space_group": "I4/mmm", "property": "band gap", "method": {"name": "HSE06, without phonons or spin–orbit coupling, but for the values that name the coupling", "program": "dft", "known_error": "In our tests HSE06 closed several narrow gaps, of up to 0.3 eV, and an optical one of 0.75 eV. A zero can also be false where the real crystal has a lower symmetry."}, "values": {"band_gap_eV": 0.0, "band_gap_with_spin_orbit_eV": 0.0}, "structure": {"cell": {"a": 4.31, "c": 30.385}, "sites": [["Y", "2a", 0, 0, 0], ["Y", "4e", 0, 0, 0.2004], ["Y", "4e", 0, 0, 0.407], ["Sb", "4e", 0, 0, 0.0991], ["Sb", "4e", 0, 0, 0.3025], ["P", "2b", 0, 0, 0.5]], "relaxed_in": "r²SCAN+rVV10", "starting_structure": "a calculated one from the Alexandria database"}, "ground_state": {"method": "r²SCAN+rVV10", "program": "dft", "energy_above_hull_meV_per_atom": 45, "band_gap_eV": 0.0, "band_gap_with_spin_orbit_eV": 0.0, "magnetic_order": "none"}, "notes_on_the_results": {"notes": ["When HSE06 is made self-consistent with spin–orbit coupling, there is still no gap."]}, "run_times": {"this_property": ["HSE06 single point with band energies (10 atoms, 49 k-points, bands at 4 k-points): 23 s on 16 vCPUs (AMD EPYC).", "r²SCAN+SOC single point with band energies (10 atoms, 128 k-points, with a search for the band edges over many further k-points): 15 s on 16 vCPUs (AMD EPYC).", "HSE06+SOC single point with band energies (10 atoms, 49 k-points, bands at 3 k-points): 1.9 min on 32 vCPUs (AMD EPYC).", "r²SCAN single point, 2 runs (10 atoms): 6 s (49 k-points) and 17 s (324 k-points) on 4 vCPUs (AMD EPYC).", "r²SCAN single point with band energies (10 atoms, 243 k-points, bands at 91 k-points): 11 s on 16 vCPUs (AMD EPYC).", "Together these used 75 vCPU-minutes."]}}